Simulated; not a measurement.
{"formula": "Na6CoS4", "space_group": "P6_3mc", "property": "lattice thermal conductivity", "of": {"temperature_K": 600}, "method": {"name": "the phonons' Boltzmann equation with three-phonon, four-phonon and isotope scattering but none by spins, and wave-like tunnelling between branches, on forces from r²SCAN", "program": "The DFT code, phono3py 4.13 and FourPhonon 1.3, with our own scripts for the force constants", "known_error": "In our tests near 300 K, some in PBEsol, crystals that were too anharmonic for this method or had imaginary modes came out at 0.3 to 4 times the measured value."}, "notes": ["An element's sites are numbered in the order in which the structure lists them.", "Wavevectors q are in the reciprocal axes of the conventional cell.", "The remaining notes are on the crystal's structure and ground state.", "r²SCAN can choose the wrong magnetic order, or give one to a crystal that really has none."], "caution": "Some of these results are doubtful; see the notes after them.", "structure": {"cell": {"a": 8.859, "c": 6.85}, "sites": [["Na", "6c", 0.1472, 0.8528, 0], ["Na", "6c", 0.4696, 0.5304, 0.3273], ["Co", "2b", "1/3", "2/3", 0.7115], ["S", "2b", "1/3", "2/3", 0.0507], ["S", "6c", 0.1893, 0.8107, 0.6044]], "relaxed_in": "r²SCAN", "starting_structure": "a measured one from the Crystallography Open Database"}, "values": {"conductivity_W_per_m_K": null}, "ground_state": {"method": "r²SCAN", "program": "dft", "energy_above_hull_meV_per_atom": 0, "magnetic_order": "antiferromagnetic"}, "notes_on_the_results": {"notes": ["The conductivity isn't settled, since in displacements as large as thermal motion's at 600 K the cubic forces are 35.3% of the harmonic ones, and we trust force constants of the lattice at rest only up to 30%. Its phonons' widths are on average 7.8% of their frequencies. The fitted force constants give no imaginary phonon.", "The solution itself came to 1.02 W/(m K), as a mean over directions. That and the figures below may be far off, and count as no values. In our tests, crystals that were too anharmonic mostly came out at 0.4 to 0.9 times their measured conductivities, but CuI at 4 times. The force constants were fitted to the forces in 32 randomly displaced supercells, with Born charges found by perturbation theory with PBEsol+U, on the crystal as relaxed in that, with a U of 3.32 eV on Co.", "By direction, the solution came to 1.00 W/(m K) in the plane of a and b, and 1.04 along c.", "The forces are those of the antiferromagnetic state that was calculated, at 0 K. Its spins then have less symmetry than the crystal, so the fit averages the force constants over their domains, and misses the harmonic forces by 0.2%. Heat that the spins carry is left out, and so is their scattering of phonons. That scattering would lower the lattice's part, above all where the spins are disordered. In our test at 300 K, MnF₂, MnO and MnTe, and NiO and Fe₂O₃ with a U, came out at 0.7 to 1.4 times their measured conductivities, but Cr₂O₃ at 3.4 times.", "The heat capacity is 1.92 MJ/(m³ K). In displacements as large as classical thermal motion's, the cubic forces are 35% of the harmonic ones. The strongest bonds set that figure, which says little of a loosely held atom. Over all the modes, most of which carry little heat, the phonons' widths are on average 7.8% of their frequencies, and would be 4.7% without four-phonon scattering. Four-phonon collisions make 19% of the scattering of those that carry the heat.", "Half of the heat is carried by phonons below 44 cm⁻¹, and nine tenths below 127, in a spectrum that reaches 329 and whose widest gap runs from 261 to 287. Half is carried by free paths of over 7.7 nm, in modes that hold 0.62% of the heat capacity. Half is carried by phonons that are faster than 2.5 km/s, and half by those that live longer than 3.0 ps. These medians follow whichever modes still carry the heat, so more scattering can raise them.", "By frequency, in steps of 20 cm⁻¹ from zero, the shares of the heat are 11, 32, 25, 12, 6, 3, 2, 2, 1 and 2%, with 3% above 200. By branch, counted from the lowest at each wavevector, the first 6 carry 21, 28, 26, 3, 3 and 2%, and the other 60 together 18%.", "These are the 8 modes with the largest shares of the heat on this mesh of 343 wavevectors, each with its number of equivalent wavevectors, its frequency, speed and lifetime, and their joint share: branch 3 at q = (1/7, 0, 0), ×6, 31 cm⁻¹, 4.9 km/s, 6.5 ps, 7.2%; branch 3 at q = (1/7, 0, 1/7), ×12, 44 cm⁻¹, 4.4 km/s, 3.8 ps, 6.5%; branch 2 at q = (1/7, 0, 1/7), ×12, 26 cm⁻¹, 2.7 km/s, 8.3 ps, 5.5%; branch 2 at q = (1/7, 0, 0), ×6, 16 cm⁻¹, 2.6 km/s, 17 ps, 5.1%; branch 3 at q = (0, 0, 1/7), ×2, 34 cm⁻¹, 4.7 km/s, 8.3 ps, 3.6%; branch 1 at q = (1/7, 0, 1/7), ×12, 24 cm⁻¹, 2.5 km/s, 6.5 ps, 3.6%; branch 1 at q = (1/7, 0, 0), ×6, 16 cm⁻¹, 2.5 km/s, 11 ps, 3.2%; branch 2 at q = (1/7, 1/7, 1/7), ×12, 34 cm⁻¹, 2.4 km/s, 5.0 ps, 2.0%. The modes nearest Γ also stand for the longer waves that the mesh misses, so their shares, and those of the lowest frequencies, depend on the mesh. The four-phonon rates are sampled at random, so the lifetime and share of a mode that is scattered mostly that way can be far off.", "It would be 15% higher without four-phonon scattering, the same with one isotope of each element, and the same by relaxation times, which treat every collision as resisting the flow. Tunnelling between modes gives 44% of it, or 0.45 W/(m K), which is left out of the shares of the heat above. Our own correction for the longest sound waves, which phono3py's mesh samples poorly, gives 9% of the conductivity. In grains of 100 nm, whose walls scatter every phonon, it is 0.94 W/(m K), or 92% as much. That includes 0.45 W/(m K) of tunnelling, which was calculated again with the walls' scattering added to the modes' widths. Of the heat in those grains, tunnelling aside, half is carried below 45 cm⁻¹ and nine tenths below 142, and the lowest three branches carry 71%. With tunnelling, the conductivity within such a grain is 0.93 W/(m K) along a, 0.93 along b and 0.96 along c. Tunnelling isn't calculated again for the mean values without four-phonon scattering and with one isotope of each element, but is held at 0.45 W/(m K).", "By the fitted force constants, the lowest optical mode at Γ is 79 cm⁻¹, with 53% of its kinetic energy on Na (29% on Na1 and 24% on Na2) and 43% on S (30% on S1 and 13% on S2); and the lowest mode of the waves that double the cell, at M, is 46 cm⁻¹, moving the atoms mostly perpendicular to c, with 38% of its kinetic energy on S (29% on S2), 37% on Na (21% on Na2 and 16% on Na1) and 25% on Co. A mode can be low because its atoms are heavy, so these shares needn't show which atom is held most loosely.", "At 600 K its phonons are strongly damped. Heat then also shifts their frequencies, which is left out, and can change the value by a third or more.", "A separate calculation of its harmonic spectrum, by frozen waves, found no imaginary mode at its own wavevectors.", "The remaining notes are on the crystal's structure and ground state.", "Without a U, the gap in r²SCAN of a compound with moments on an open d shell can be several times too narrow."]}, "run_times": {"this_property": ["Drawing of randomly displaced supercells: 3 s on 4 vCPUs (AMD EPYC).", "r²SCAN single point, 36 runs (spin-polarised): from 25 s (132 atoms, 2 k-points) to 4.9 min (220 atoms, 2×2×2 k-mesh) on 16 vCPUs, summing to 48 min.", "PBEsol+U single point, 2 runs (44 atoms, 12 k-points, spin-polarised): 45 to 54 s each on 4 vCPUs (AMD EPYC).", "PBEsol+U single point (44 atoms, 48 k-points, spin-polarised): 35 s on 16 vCPUs (AMD EPYC).", "PBEsol+U search for the lowest filling of the orbitals (44 atoms, 4 k-points, spin-polarised, light settings): 2.3 min on 4 vCPUs (AMD EPYC).", "PBEsol+U relaxation (44 atoms, 12 k-points, spin-polarised, 4 steps): 24 s on 16 vCPUs (AMD EPYC).", "PBEsol+U single point with band energies, 3 runs (44 atoms, 48 k-points, spin-polarised): from 45 s (bands at 7 k-points) to 1.7 min (bands at 40 k-points) on 16 vCPUs (AMD EPYC), summing to 3.5 min.", "PBEsol+U DFPT permittivity and Born charges with their ground state (44 atoms, 16 k-points, further k-points of its own for the field's response, spin-polarised): 2.8 min on 16 vCPUs (AMD EPYC).", "phono3py and FourPhonon, phonon Boltzmann transport with three-phonon scattering and randomly sampled four-phonon processes, after a fit of force constants to given forces (22 atoms, 343 three-phonon q-points): 2.7 min on 16 vCPUs (Intel Xeon).", "Together these used 16 vCPU-hours."]}}